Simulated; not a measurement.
{"formula": "Cu2HgO4", "space_group": "I4_1/a", "property": "Seebeck coefficient against doping and temperature", "of": {"carriers": "holes"}, "method": {"name": "Boltzmann equation at a constant relaxation time, on HSE06's bands with spin–orbit coupling, as our own script fitted them to its levels and r²SCAN's", "program": "The DFT code and BoltzTraP2 26.3.1", "known_error": "In our tests on 16 doped crystals with gaps under 1 eV in r²SCAN, it missed 66 measured coefficients by 20 μV/K in the median, and nine in ten by under 70."}, "notes": ["BoltzTraP2 interpolated the bands from 112 k-points that symmetry leaves distinct, and misses further points near the edges by about 1 meV.", "Each mass is that of one parabolic band with as many holes and the same conductivity or Seebeck coefficient.", "The values without an axis are for grains of all orientations side by side.", "While one sign of carrier conducts, the coefficient depends on how the relaxation time changes with energy, and not on its length. The second set of values has scattering in proportion to the density of states, which in doped crystals missed measurements by more, nearly always falling short, and sometimes had the wrong sign.", "Doping only moves the Fermi level in the static crystal's bands, which is crude at 10²¹ per cm³. Phonon drag and polarons are left out, and whether the crystal can be so doped or so heated isn't calculated."], "caution": "Some of these results are doubtful; see the notes after them.", "structure": {"origin_choice": 2, "cell": {"a": 5.762, "c": 9.348}, "sites": [["Cu", "8c", 0, 0, 0], ["Hg", "4b", 0, 0.25, 0.625], ["O", "16f", 0.1367, 0.0211, 0.824]], "relaxed_in": "r²SCAN", "starting_structure": "a calculated one, made by putting other elements into a structure from the Materials Project or the Crystallography Open Database and relaxing it with the learned potential PET-OMat"}, "values": {"net_doping_per_cm3": [1e+18, 1e+19, 1e+20, 1e+21], "seebeck_coefficient_microvolt_per_K": {"300 K": [699, 501, 307, 145], "600 K": [797, 599, 401, 210], "900 K": [829, 644, 446, 250]}, "seebeck_coefficient_with_scattering_by_density_of_states_microvolt_per_K": {"300 K": [613, 416, 223, 66], "600 K": [726, 528, 332, 151], "900 K": [724, 592, 395, 206]}, "seebeck_coefficient_by_axis_microvolt_per_K": {"a": {"300 K": [700, 502, 308, 144], "600 K": [794, 595, 398, 206], "900 K": [821, 643, 445, 250]}, "c": {"300 K": [698, 500, 306, 146], "600 K": [801, 603, 405, 215], "900 K": [838, 644, 446, 249]}}, "conductivity_over_relaxation_time_1e18_per_ohm_m_s": {"300 K": [0.0061, 0.061, 0.6, 5.3], "600 K": [0.0045, 0.045, 0.45, 4.2], "900 K": [0.0036, 0.036, 0.36, 3.4]}, "conductivity_over_relaxation_time_by_axis_1e18_per_ohm_m_s": {"a": {"300 K": [0.005, 0.05, 0.49, 4.4], "600 K": [0.0037, 0.036, 0.36, 3.3], "900 K": [0.0029, 0.029, 0.28, 2.7]}, "c": {"300 K": [0.0084, 0.084, 0.83, 7.2], "600 K": [0.0063, 0.063, 0.63, 5.8], "900 K": [0.0051, 0.05, 0.5, 4.8]}}, "undoped_seebeck_coefficient_microvolt_per_K": {"900 K": -643}, "undoped_seebeck_coefficient_with_scattering_by_density_of_states_microvolt_per_K": {"900 K": -888}, "undoped_seebeck_coefficient_by_axis_microvolt_per_K": {"a": {"900 K": -758}, "c": {"900 K": -154}}, "undoped_conductivity_over_relaxation_time_1e18_per_ohm_m_s": {"900 K": 0.00076}, "undoped_conductivity_over_relaxation_time_by_axis_1e18_per_ohm_m_s": {"a": {"900 K": 0.00092}, "c": {"900 K": 0.00044}}, "undoped_carriers_of_each_sign_per_cm3": {"900 K": 3.5e+16}, "fermi_level_below_the_valence_band_top_eV": {"300 K": [-0.14, -0.08, -0.02, 0.06], "600 K": [-0.35, -0.23, -0.11, 0.02], "900 K": [-0.59, -0.41, -0.23, -0.04]}, "conductivity_mass_in_electron_masses": {"300 K": [4.6, 4.6, 4.7, 5.3], "600 K": [6.2, 6.2, 6.3, 6.8], "900 K": [7.9, 7.9, 7.9, 8.3]}, "seebeck_mass_in_electron_masses": {"300 K": [4.9, 4.9, 5.0, 5.8], "600 K": [5.2, 5.2, 5.3, 5.2], "900 K": [4.9, 5.0, 4.9, 4.9]}, "highest_power_factor_over_relaxation_time_1e10_W_per_m_K2_s": {"300 K": 11, "600 K": 18, "900 K": 21}, "doping_at_that_power_factor_per_cm3": {"300 K": 1e+21, "600 K": 1e+21, "900 K": 1e+21}, "seebeck_coefficient_at_that_power_factor_microvolt_per_K": {"300 K": 145, "600 K": 210, "900 K": 250}, "gap_of_these_bands_eV": 1.58}, "ground_state": {"method": "r²SCAN", "program": "dft", "energy_above_hull_meV_per_atom": 0, "magnetic_order": "none"}, "notes_on_the_results": {"notes": ["The bands are r²SCAN's, corrected by a fit to HSE06's own levels at 36 k-points. Near the edges the fit misses a point that is left out of it by about 8 meV, on average.", "The bands have a gap of 1.58 eV, against a gap of 0.44 eV in r²SCAN with spin–orbit coupling.", "Within 0.3 eV of their top, the valence bands have maxima at Γ (one valley) and at a point near k = (0.21, 0.26, 0) (4 valleys, 0.27 eV lower). Here k is in the reciprocal axes of the conventional cell. Valleys with a barrier of under 15 meV between them count as one.", "The undoped crystal's own electrons and holes change the coefficient by 10 μV/K or more up to 10¹⁸ per cm³ at 900 K, and the second set's often at heavier doping and lower temperature too. Those values hang on the gap, and on giving electrons and holes the same relaxation time.", "The undoped values hang on the gap, and the coefficient above all on the assumption that electrons and holes have the same relaxation time. At 900 K they hold only for a perfect crystal, since a real one's defects can outnumber so few carriers. At 900 K the coefficient can be tens of μV/K off, since the sums count no state over 18 kT from the Fermi level. At 300 and 600 K the gap is too wide for the sums to give them.", "The highest power factor is sought among the dopings of 10¹⁷ to 10²¹ per cm³ that give the coefficient the carriers' own sign, and leave the Fermi level within 0.5 eV of the gap. At 300, 600 and 900 K it is still rising at one of those limits.", "The remaining notes are on the crystal's structure and ground state.", "Learned potentials relaxed some other structures of this formula and put them higher, and DFT didn't calculate them, so one may still be lower.", "In r²SCAN, a gap as narrow as this crystal's is often half the real one, or less."]}, "run_times": {"this_property": ["r²SCAN+SOC single point with band energies, 5 runs (14 atoms, 5×5×5 k-mesh): from 10 s (bands at 6 k-points) to 20 s (bands at 48 k-points) on 16 vCPUs (AMD EPYC), summing to 70 s.", "Gaussian-process model of a hybrid's correction to the bands, 3 runs: 1 s each on 4 vCPUs (AMD EPYC), summing to 3 s.", "HSE06+SOC single point with band energies, 3 runs (14 atoms, 3×3×3 k-mesh, light settings): from 89 s (bands at 12 k-points) to 92 s (bands at 9 k-points) on 16 vCPUs (AMD EPYC), summing to 4.5 min.", "BoltzTraP2, band interpolation and Boltzmann transport (14 atoms, 10 bands, 112 irreducible k-points): 3 s on 4 vCPUs (AMD EPYC).", "BoltzTraP2, band interpolation and search for valleys (14 atoms, 10 bands, 112 irreducible k-points): 2 s on 4 vCPUs (AMD EPYC).", "Together these used 91 vCPU-minutes."]}}